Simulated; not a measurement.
{"formula": "La2Ni2Si", "space_group": "Immm", "property": "orbital make-up of the electronic states", "method": {"name": "r²SCAN, with Löwdin's projections of the states", "program": "our DFT code", "known_error": "In our tests on 61 crystals, our DFT code and VASP agreed within 0.05 eV on a centre and 1 point on a share nine times in ten, but another choice of orbitals often changes a share by 10 to 60% of itself, and typically moves a centre by 0.1 eV, or by 0.3 for an early metal's d and 0.7 for a metal's p."}, "notes": ["Our DFT code projects the states on free atoms' orbitals, made orthogonal by Löwdin's method, and our own script averages over energy, so counts and shares are approximate.", "A shell's centre is the mean energy of the middle 80% of its filled states, over all its element's atoms, and its marks are the means around their 10% and 90% points. Its count includes its share of the bonds, so a formally empty shell has one too.", "Energies are from the Fermi level, and states are counted down to −12 eV, or −17 for La 5d and Si 3p. A shell may have gaps between its marks, so its centre is a mean and needn't be a level. Weight in a distant band can pull a mark far out, and the centre too.", "Densities of states are of both spins, and are converged to about 5%, except beside narrow peaks and in dips. Those at the Fermi level are averaged over about 0.1 eV, so beside a steep edge they take in its tail.", "The rest of the states lies in shells that aren't named, such as most elements' outer s, or in no orbital, as between the atoms. Most metals' empty p shells aren't projected on, so their neighbours' counts and shares take in part of that weight.", "The d shell of La is wide enough to take in part of the neighbours' states, so its weight in the filled states and at the Fermi level can be too high.", "The f shell of La is empty in the free atom, so its count is mixed in from other states, and its weight in the filled states and at the Fermi level depends much on the projection."], "structure": {"cell": {"a": 4.122, "b": 5.342, "c": 9.081}, "sites": [["La", "4i", 0, 0, 0.312], ["Ni", "4g", 0, 0.2378, 0], ["Si", "2b", 0, 0.5, 0.5]], "relaxed_in": "r²SCAN", "starting_structure": "a calculated one from the Alexandria database"}, "values": {"filled_shells": {"La 5d": {"electrons_per_atom": 2.3, "centre_eV": -2.16, "lower_mark_eV": -5.7, "upper_mark_eV": -0.3}, "La 4f": {"electrons_per_atom": 0.2, "centre_eV": -1.56, "lower_mark_eV": -3.5, "upper_mark_eV": -0.2}, "Ni 3d": {"electrons_per_atom": 8.8, "centre_eV": -1.93, "lower_mark_eV": -3.0, "upper_mark_eV": -1.0}, "Si 3p": {"electrons_per_atom": 3.0, "centre_eV": -2.83, "lower_mark_eV": -4.8, "upper_mark_eV": -0.5}}, "states_at_the_fermi_level_per_eV_per_atom": 0.61, "mean_states_per_eV_per_atom_in_ranges_from_the_fermi_level": {"−1.5 to 0 eV": 1.01, "−0.3 to 0 eV": 0.66, "0 to 0.3 eV": 0.68, "0 to 1.5 eV": 0.85}, "shares_at_the_fermi_level_percent": {"La 5d": 50, "Ni 3d": 22, "Si 3p": 12, "La 4f": 5, "the rest": 11}, "states_at_the_fermi_level_per_eV_per_atom_of_its_element": {"La 5d": 0.76, "La 4f": 0.078, "Ni 3d": 0.33, "Si 3p": 0.37}}, "ground_state": {"method": "r²SCAN", "program": "our DFT code", "energy_above_hull_meV_per_atom": 48, "magnetic_order": "none"}, "notes_on_the_results": {"notes": ["Within 1.5 eV of the Fermi level the density of states, per eV and atom and averaged over about 0.1 eV, is highest (1.77) at −1.35 eV. It stays above half of that from −2.63 to −1.02 eV, which reaches beyond those 1.5 eV. Within 1.5 eV of the Fermi level it is lowest (0.58) at −0.05 eV."]}, "run_times": {"this_property": ["Our DFT code, r²SCAN single point with density of states (5 atoms, 10×10×10 k-mesh, 18×18×18 k-mesh for the density of states): 22 s on 16 vCPUs (AMD EPYC)."]}}